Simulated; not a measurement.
{"formula": "Mg6CdZnO8", "space_group": "P4/mmm", "property": "point defect", "of": {"defect": "Zn vacancy"}, "method": {"name": "r²SCAN supercell at one k-point, searched from several starting structures in PBEsol, corrected for its size, and set against HSE06's band edges", "program": "VASP 6.6.1, with our DFT code for the band edges and the permittivity, and pydefect 0.10.1 for the correction", "known_error": "This sort of defect wasn't checked systematically, but donors' levels deeper than 0.1 eV were 0.4 eV from measured ones on average, and anion vacancies' 0.6 eV, and localised holes were up to 0.8 eV too deep; formation energies were 0.5 eV off for Schottky and Frenkel pairs, nearly all in halides, and a like calculation of neutral oxygen vacancies was 0.8 eV off."}, "notes": ["Charges from +2 to −2 were calculated, in a supercell of 80 atoms whose images lie 9.6 Å apart. There, at one mean-value k-point, away from Γ, VASP relaxed 24 defect structures with PBEsol, and then, with r²SCAN, the best at each charge that the defect held. A relaxation stops, often at its first step in the second functional, once it is predicted to gain under 4 meV more in the first or 8 meV in the second, and that gain is counted. One that runs out of steps may have up to 50 meV left. The size correction (after Kumagai and Oba) uses a static permittivity of 12.9 to 15.3 by axis.", "At a charge of 0 or above, the vacancy's holes can bond the anions around it in many ways. So further starting structures brought those anions together, or moved one towards the empty site. The most promising new structures, if any, were also relaxed in r²SCAN, and count where it finds them clearly lower. A still lower one isn't ruled out.", "The remaining notes are on the crystal's structure and ground state.", "The gap of an oxide of Zn, Cd, In or tetravalent Sn in r²SCAN is often half the real one."], "caution": "Some of these results are doubtful; see the notes after them.", "values": {"host_band_gap_eV": 2.96, "stable_charges": [0, -1, -2], "further_charges_may_be_stable": true, "transition_levels": [{"charges": "0/-1", "above_valence_band_eV": null, "below_conduction_band_eV": null}, {"charges": "-1/-2", "above_valence_band_eV": 0.37, "below_conduction_band_eV": 2.6}], "formation_energy_with_fermi_level_at_valence_band_top_eV": {"0": null, "-1": 2.87, "-2": 3.24}, "formation_energy_with_fermi_level_in_mid_gap_eV": 0.27, "growth_for_these_energies": {"favours_the_defect": "most", "chemical_potentials_from_elements_at_0_K_eV": {"Zn": -2.17}, "in_equilibrium_with": ["the phases into which the crystal would decompose, in its place", "O₂ gas at 1000 K and 1 bar", "solid ZnO from the Materials Project"]}, "opposite_growth": {"chemical_potentials_from_elements_at_0_K_eV": {"Zn": -0.76}, "in_equilibrium_with": ["the phases into which the crystal would decompose, in its place", "elemental Cd", "solid CdO from the Materials Project", "solid ZnO from the Materials Project"], "adds_to_formation_energy_eV": 1.41}, "unpaired_electrons": {"-1": 1, "-2": 0}}, "structure": {"cell": {"a": 4.32, "c": 8.57}, "sites": [["Mg", "1a", 0, 0, 0], ["Mg", "1b", 0, 0, 0.5], ["Mg", "4i", 0, 0.5, 0.2565], ["Cd", "1c", 0.5, 0.5, 0], ["Zn", "1d", 0.5, 0.5, 0.5], ["O", "2e", 0, 0.5, 0.5], ["O", "2f", 0, 0.5, 0], ["O", "2g", 0, 0, 0.25], ["O", "2h", 0.5, 0.5, 0.2651]], "relaxed_in": "r²SCAN", "starting_structure": "a calculated one from the Materials Project"}, "ground_state": {"method": "r²SCAN", "program": "our DFT code", "energy_above_hull_meV_per_atom": 79, "magnetic_order": "none"}, "notes_on_the_results": {"notes": ["Aligned by the mean electrostatic potential, HSE06's valence-band top lies 0.78 eV below r²SCAN's, and its conduction-band bottom 0.14 eV above r²SCAN's, whose gap is 2.04 eV with the supercell's settings. Unless it is said below, a deep level stays put while those edges move, so its depth changes by that edge's shift.", "The level (0/−1) isn't given: a further hole may well be held like the one before it, but this method can't show how deeply. At the level (−1/−2) the hole is localised on and around one Zn (one with 6 O neighbours), though it is at the point of spreading. Its energy is taken from the orbital that it empties, in the distorted cell with that orbital filled, since r²SCAN would spread it out, and moves with the valence-band top from r²SCAN to HSE06. In our tests holes that spread this far over their neighbours came out 0.2 to 0.3 eV too deep in a cell of the usual size. It isn't known whether the defect can turn positive.", "At a charge of −2, its 6 nearest O (at first 2.01 to 2.16 Å away) move about 0.1 Å outwards. At a charge of −1 the defect has the localised hole. 32% of its orbital is on one Zn, with 53% in all on four O nearby. The Zn's 6 bonds to O, of 2.03 to 2.19 Å, shorten by between 0.00 and 0.13 Å.", "These energies put the crystal 79 meV per atom above its competing phases of other formulas, so it is taken as level with them, which narrows the chemical potentials' range or fixes them.", "The following capture's numbers are only for information, and aren't settled, since the carrier is loosely trapped, and in GaN such a one's emission came out 0.8 eV too low. At a charge of −1 the defect can capture an electron from the conduction-band bottom, which frees 2.60 eV. The atoms then move, by 1.4 amu^½ Å in mass-weighted distance, and give 1.09 eV to phonons, so the emission peaks at 1.50 eV. Of that relaxation, 0.43 eV is the correction for the cell's size, mostly for the ions' polarisation beyond it. The motion and its forces are only those within the cell. By the forces that set off that motion, the phonons' mean energy is 71 meV, and so the Huang–Rhys factor is 15. That makes the band 0.66 eV wide at half its height in the cold, and 0.70 eV at 300 K. The two states' parabolas cross 0.52 eV up, which is the classical barrier to capture without light. Any error in HSE06's gap passes into these energies.", "With the Fermi level at the conduction-band bottom, Mg on Zn's site and a distant vacancy of Mg together cost 1.3 eV less, so there this vacancy may turn into such a pair.", "These numbers aren't settled, and are only for information. With the Fermi level at the valence-band top, the formation energy came out at 2.83 eV or less at a charge of 0. A bound isn't a run's energy, but that of the next charge with a weakly bound carrier added.", "With the Fermi level at the valence-band top, the formation energy is 6.31 eV at a charge of +2. By these runs that charge is never stable, and in a larger cell the defect may not keep it.", "O₂ is taken as no richer than at 1000 K and 1 bar, and all else is at 0 K. With the Fermi level less than 1.34 eV below the conduction-band bottom its energy is below zero, so it would form until it had pushed the Fermi level back. No growth is in equilibrium with so unstable a crystal. Its own atoms' chemical potentials are on average 0.08 eV higher than those that are used, and one element's may be many times that, which would shift the formation energies, but not the levels.", "HSE06 often makes so wide a gap too narrow, by a few tenths of an eV or, in the widest, by over 2 eV, so levels may lie further from one edge or both than is given, and one just inside the true gap may be missed. The edges' error also passes into the formation energies of charged states, and of those with a shallow or localised carrier.", "Another form of this crystal is 1 meV per atom lower, so this one may be unstable to a distortion that this supercell can't hold."]}, "run_times": {"this_property": ["Our DFT code, r²SCAN single point (16 atoms, 64 k-points): 8 s on 4 vCPUs (Intel Xeon).", "Our DFT code, HSE06 single point (16 atoms, 64 k-points): 21 s on 16 vCPUs (Intel Xeon).", "Our DFT code, r²SCAN single point with band energies (16 atoms, 128 k-points, bands at 4 k-points): 10 s on 4 vCPUs (Intel Xeon).", "Our DFT code, r²SCAN DFPT Γ-point phonons, permittivity and Born charges with their ground state (16 atoms, 64 k-points, further k-points of its own for the field's response): 37 s on 16 vCPUs (AMD EPYC).", "pydefect, finite-size charge corrections, 26 runs: 2 to 4 s each on 4 vCPUs (AMD EPYC), summing to 69 s.", "Its runs, timed or not, include those on the perfect crystal, and any on an element, but not those behind its hull of competing phases."]}}